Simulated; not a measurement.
{"formula": "Li4NAt", "space_group": "Pbcm", "property": "electric field gradients and quadrupole couplings", "method": {"name": "r²SCAN", "program": "dft", "known_error": "In our tests on 74 crystals, 83 quadrupole couplings of various elements lay typically 10% from the measured ones, and within 25% four times in five, though small ones can be far off."}, "notes": ["The gradients are for atoms at rest. Vzz is the tensor's principal value of largest size. A coupling is the size of eQVzz/h, for the isotope's tabulated quadrupole moment Q (Stone, IAEA, INDC(NDS)-0833, 2021). A site's number counts its element's sites in the structure's order.", "Spin–orbit coupling is left out, which can move the gradients at and beside At. In our tests it moved some heavy elements' by next to nothing, and Bi's in Bi₂Se₃ by over half.", "We haven't compared a gradient at At with measurement, so the known error doesn't cover it.", "The remaining notes are on the crystal's structure and ground state.", "Rough estimates, from structures that learned potentials relaxed, put some other structures of this formula higher, and DFT didn't calculate them.", "Nearly all the compounds of At from which the hull is built are copies of like elements' compounds, so a missing competing phase is likelier than usual.", "Spin–orbit coupling, left out unless a result names it, is strong in At. In our r²SCAN tests it raised four astatides' formation energies by 0.2 eV per At atom, lowered KAtF₄'s by as much, and narrowed the astatides' gaps by up to 0.9 eV.", "The gap in r²SCAN is typically 20 to 30% too narrow, by our tests."], "caution": "Some of these results are doubtful; see the notes after them.", "structure": {"cell": {"a": 7.19, "b": 8.02, "c": 7.84}, "sites": [["Li", "4c", -0.0108, 0.25, 0], ["Li", "4d", 0.0229, 0.0045, 0.25], ["Li", "8e", 0.2621, 0.0116, 0.5188], ["N", "4a", 0, 0, 0], ["At", "4d", 0.4848, 0.1717, 0.25]], "relaxed_in": "r²SCAN", "starting_structure": "a guess, made by putting other elements into another crystal's structure, with its cell estimated from like compounds, by learned potentials and a fit to DFT's volumes"}, "values": {"sites": {"Li1": {"Vzz_1e21_V_per_m2": -0.71, "asymmetry": 0.03, "isotope": "7Li", "quadrupole_coupling_size_MHz": 0.69, "highest_NQR_line_MHz": 0.345}, "Li2": {"Vzz_1e21_V_per_m2": -0.73, "asymmetry": 0.01, "isotope": "7Li", "quadrupole_coupling_size_MHz": 0.703, "highest_NQR_line_MHz": 0.351}, "Li3": {"Vzz_1e21_V_per_m2": -0.43, "asymmetry": 0.21, "isotope": "7Li", "quadrupole_coupling_size_MHz": 0.417, "highest_NQR_line_MHz": 0.21}, "N": {"Vzz_1e21_V_per_m2": 1.35, "asymmetry": 0.95, "Vzz_axis": "at 90° to its shortest bond (to Li)", "isotope": "14N", "quadrupole_coupling_size_MHz": 0.668, "highest_NQR_line_MHz": 0.66}, "At": {"Vzz_1e21_V_per_m2": -22.2, "asymmetry": 0.35}}}, "ground_state": {"method": "r²SCAN", "program": "dft", "energy_above_hull_meV_per_atom": 27, "magnetic_order": "none"}, "notes_on_the_results": {"notes": ["By Löwdin's projections, N's p orbital along the axis of Vzz holds 1.62 electrons, and the two across it 1.67 each on average. These counts move charge from anions to cations, so they compare only between sites with like neighbours, and to about 0.03 electron. In our tests an imbalance of under 0.2 electron followed the gradient poorly.", "Where the asymmetry is near 1, Vzz's sign and axis say little."]}, "run_times": {"this_property": ["r²SCAN single point with electric field gradients (24 atoms, 96 k-points): 5 s on 16 vCPUs (AMD EPYC).", "r²SCAN single point (24 atoms, 96 k-points): 7 s on 16 vCPUs (AMD EPYC).", "Together these used 3.2 vCPU-minutes."]}}